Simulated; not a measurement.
{"formula": "Sr2AgIn3Ga4", "space_group": "P-4m2", "property": "orbital make-up of the electronic states", "method": {"name": "r²SCAN, with Löwdin's projections of the states", "program": "our DFT code", "known_error": "In our tests on 61 crystals, our DFT code and VASP agreed within 0.05 eV on a centre and 1 point on a share nine times in ten, but another choice of orbitals often changes a share by 10 to 60% of itself, and typically moves a centre by 0.1 eV, or by 0.3 for an early metal's d and 0.7 for a metal's p."}, "notes": ["Our DFT code projects the states on free atoms' orbitals, made orthogonal by Löwdin's method, and our own script averages over energy, so counts and shares are approximate.", "A shell's centre is the mean energy of the middle 80% of its filled states, over all its element's atoms, and its marks are the means around their 10% and 90% points. Its count includes its share of the bonds, so a formally empty shell has one too.", "Energies are from the Fermi level, and states are counted down to −12 eV, or −17 for In 5s, In 5p, Ga 4s and Ga 4p. A shell may have gaps between its marks, so its centre is a mean and needn't be a level. Weight in a distant band can pull a mark far out, and the centre too.", "Densities of states are of both spins, and are converged to about 5%, except beside narrow peaks and in dips. Those at the Fermi level are averaged over about 0.1 eV, so beside a steep edge they take in its tail.", "The rest of the states lies in shells that aren't named, such as most elements' outer s, or in no orbital, as between the atoms. Most metals' empty p shells aren't projected on, so their neighbours' counts and shares take in part of that weight.", "The empty d shell of Sr is projected on for the shares, and not for the counts.", "The d shell of Sr is wide enough to take in part of the neighbours' states, so its weight at the Fermi level can be too high.", "These states are calculated without spin–orbit coupling, which would split In 5p."], "structure": {"cell": {"a": 4.557, "c": 11.562}, "sites": [["Sr", "2g", 0, 0.5, 0.2461], ["Ag", "1a", 0, 0, 0], ["In", "1b", 0.5, 0.5, 0], ["In", "2g", 0, 0.5, 0.6367], ["Ga", "1c", 0.5, 0.5, 0.5], ["Ga", "1d", 0, 0, 0.5], ["Ga", "2g", 0, 0.5, 0.8677]], "relaxed_in": "r²SCAN", "starting_structure": "a calculated one from the Alexandria database"}, "values": {"filled_shells": {"Ag 4d": {"electrons_per_atom": 9.8, "centre_eV": -5.0, "lower_mark_eV": -5.7, "upper_mark_eV": -4.1}, "In 5s": {"electrons_per_atom": 1.1, "centre_eV": -6.17, "lower_mark_eV": -9.1, "upper_mark_eV": -2.4}, "In 5p": {"electrons_per_atom": 2.3, "centre_eV": -3.21, "lower_mark_eV": -7.6, "upper_mark_eV": -0.7}, "Ga 4s": {"electrons_per_atom": 1.2, "centre_eV": -6.32, "lower_mark_eV": -9.1, "upper_mark_eV": -1.9}, "Ga 4p": {"electrons_per_atom": 2.4, "centre_eV": -2.81, "lower_mark_eV": -7.2, "upper_mark_eV": -0.6}}, "states_at_the_fermi_level_per_eV_per_atom": 0.3, "mean_states_per_eV_per_atom_in_ranges_from_the_fermi_level": {"−1.5 to 0 eV": 0.4, "−0.3 to 0 eV": 0.3, "0 to 0.3 eV": 0.27, "0 to 1.5 eV": 0.31}, "shares_at_the_fermi_level_percent": {"Ga 4p": 45, "In 5p": 20, "Sr 4d": 19, "Ga 4s": 7, "Ag 4d": 2, "In 5s": 2, "the rest": 5}, "states_at_the_fermi_level_per_eV_per_atom_of_its_element": {"Sr 4d": 0.28, "Ag 4d": 0.069, "In 5s": 0.017, "In 5p": 0.2, "Ga 4s": 0.05, "Ga 4p": 0.33}}, "ground_state": {"method": "r²SCAN", "program": "our DFT code", "energy_above_hull_meV_per_atom": 48, "magnetic_order": "none"}, "notes_on_the_results": {"notes": ["Within 1.5 eV of the Fermi level the density of states, per eV and atom and averaged over about 0.1 eV, is highest (0.55) at +1.35 eV. Within 1.5 eV of the Fermi level it is lowest (0.10) at +0.75 eV."]}, "run_times": {"this_property": ["Our DFT code, r²SCAN single point with density of states, 2 runs (10 atoms, 192 k-points, 1,350-point k-mesh for the density of states): 31 to 44 s each on 16 vCPUs (AMD EPYC).", "Of these, the runs added for the analysis of the shells (methods run: r²SCAN) used 12 vCPU-minutes.", "Of these, the runs added for the analysis of the Fermi level (methods run: r²SCAN) used 8.3 vCPU-minutes.", "A calculation may also rest on runs that weren't added for it."]}}